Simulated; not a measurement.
{"material": "Nb₃Os on Si(001)", "family": "metallic compounds on silicon and germanium", "design": {"semiconductor": "Si", "face": "(001)", "contact": "Nb3Os"}, "name": "Nb₃Os on Si(001)", "semiconductor": "Si", "semiconductor_face": "(001)", "contact": "Nb3Os", "contact_structure": "relaxed from COD 1523064", "contact_space_group": "Pm-3n", "spin": "none, so any magnetic order is left out", "terminating_element": null, "segregated_element": null, "method": "Periodic cells of alternating semiconductor and contact, each with two interfaces and its own orientation of the contact, which takes the strain. The learned potential PET-MAD chose each cell's endings and arrangement. Our DFT code then relaxed all but the semiconductor's middle in r²SCAN (PAW, 480 eV). A barrier joins r²SCAN's Fermi level to the bulk's HSE06 band edges through the electrostatic potential in that middle, with spin–orbit coupling in the valence edge. It and the interface energy are means of the cell's two interfaces. The interface energy is against the bulk semiconductor and the strained contact, whose strain energy is the learned potential's, at the chemical potentials given, which are in the middle of any range that is left free, and against the pure element for any added atoms. That with no reservoir has each cell at the potentials that favour it least, of those that the two crystals allow. A relaxation has settled once its forces are under 0.12 eV/Å and the next step promises under 0.03 eV, or once they are under 0.35 eV/Å and two steps have gained under 0.03 eV.", "check_against_measurements": {"summary": "This method failed its comparison with measurements on such contacts. Against published barriers of 12 compound contacts on Si and Ge, half of them sputtered nitrides and most with one reading, it was 0.30 eV off (root mean square). The difference between two contacts was 0.36 eV off, which is worse than the 0.26 eV of predicting none, and had the right sign in only 7 of 18 pairs that differ by 0.2 eV or more. Three of the nitrides, including the worst miss, had an amorphous layer at the interface, which the calculation lacks, but it fails without them too. SiGe and interface energies are unchecked. So these values are this method's, and aren't known to be a real contact's.", "properties": {}}, "notes": ["every interface is clean and at 0 K; the search lets the outer 3 to 4 Å of each crystal mix, which for a reactive metal can take up most or all of the contact, as that may be only 11 Å thick", "the search is short and can miss the lowest arrangement, and the barriers have no image lowering or band bending", "the k-mesh is shifted to leave out the zone's centre, so states at a band's very edge aren't sampled; a negative barrier means that the Fermi level lies in the band, and its size is rough", "VASP supplied the band edges' small steps from the k-mesh to the true extrema, and the spin–orbit shift"], "caution": "Some of these results are doubtful; see the notes after them.", "electron_barrier_eV": 0.27, "hole_barrier_eV": 0.85, "hse06_band_gap_eV": 1.12, "interface_energy_J_per_m2": 0.33, "interface_energy_with_no_reservoir_J_per_m2": 0.49, "values_are": "means over the cells", "cells_without_a_result": 0, "barrier_standard_error_eV": 0.14, "barrier_standard_error_is": "from the difference between a cell's two interfaces", "chemical_potentials_against_the_elements_eV": {"Si": 0.0, "Nb": -0.2, "Os": -0.61}, "cells": [{"contact_face": "(210)", "contact_strains_percent": [5.7, -5.5], "area_angstrom2": 59.2, "formula": "Nb35Os10Si68", "electron_barrier_eV": 0.34, "hole_barrier_eV": 0.78, "interface_energy_J_per_m2": 0.35, "rough_electron_barriers_at_the_semiconductors_upper_and_lower_faces_from_the_field_in_its_middle_eV": [0.46, 0.21], "k_mesh": [6, 4, 1], "largest_force_eV_per_angstrom": 0.087, "relaxation_settled": true, "thickest_mixed_layer_angstrom": 2.4, "contact_atoms": 45, "contact_atoms_over_3.6_angstrom_from_the_semiconductors": 21, "structure_from_the_learned_potential": {"lattice_angstrom": [[3.846, 3.846, 0.0], [-7.693, 7.693, 0.0], [0.225, -0.118, 34.938]], "species": ["Nb", "Nb", "Os", "Nb", "Nb", "Nb", "Nb", "Os", "Nb", "Nb", "Si", "Si", "Nb", "Nb", "Nb", "Si", "Si", "Si", "Nb", "Nb", "Si", "Si", "Si", "Si", "Si", "Si", "Si", "Si", "Si", "Si", "Si", "Si", "Si", "Si", "Si", "Si", "Si", "Si", "Si", "Si", "Si", "Si", "Si", "Si", "Si", "Si", "Si", "Si", "Si", "Si", "Si", "Si", "Si", "Si", "Si", "Si", "Si", "Si", "Si", "Si", "Si", "Si", "Si", "Si", "Si", "Si", "Si", "Si", "Si", "Si", "Si", "Si", "Si", "Si", "Si", "Si", "Si", "Si", "Si", "Si", "Si", "Nb", "Nb", "Si", "Os", "Nb", "Nb", "Si", "Os", "Nb", "Nb", "Nb", "Nb", "Os", "Nb", "Nb", "Os", "Nb", "Nb", "Nb", "Os", "Nb", "Nb", "Nb", "Os", "Nb", "Nb", "Nb", "Os", "Nb", "Nb", "Nb", "Os"], "cartesian_positions_angstrom": [[-1.933, 6.007, -15.507], [-6.029, 8.078, -14.949], [-3.129, 3.285, -14.941], [-4.105, 10.029, -14.934], [-5.043, 5.199, -14.894], [-1.231, 1.371, -14.876], [-0.403, 4.41, -14.375], [-3.452, 7.484, -13.904], [1.102, 2.771, -13.064], [-2.88, 5.076, -12.781], [3.67, 3.995, -12.731], [-4.714, 8.953, -12.61], [-0.935, 7.016, -12.533], [-2.08, 2.144, -12.483], [-5.782, 6.023, -12.442], [-0.5, 4.403, -11.754], [-3.387, 7.343, -11.398], [-0.174, 2.249, -10.597], [-6.068, 8.097, -10.56], [2.05, 3.932, -10.404], [-3.87, 4.949, -10.333], [-3.757, 9.668, -10.289], [-0.09, 6.146, -10.112], [-1.842, 9.505, -8.959], [-2.038, 5.698, -8.876], [-1.956, 2.105, -8.83], [-5.567, 9.688, -8.659], [-5.736, 7.617, -7.553], [-1.986, 7.646, -7.509], [1.939, 3.968, -7.457], [-1.914, 3.909, -7.394], [0.04, 0.007, -6.149], [0.02, 3.849, -6.098], [-0.047, 7.682, -6.126], [-3.856, 7.696, -6.123], [0.0, 1.923, -4.76], [0.0, 5.77, -4.76], [-3.846, 5.77, -4.76], [-3.846, 9.616, -4.76], [-5.77, 5.77, -3.4], [1.923, 1.923, -3.4], [-1.923, 1.923, -3.4], [-1.923, 5.77, -3.4], [-5.77, 7.693, -2.04], [1.923, 3.846, -2.04], [-1.923, 3.846, -2.04], [-1.923, 7.693, -2.04], [0.0, 7.693, -0.68], [-3.846, 7.693, -0.68], [0.0, 0.0, -0.68], [0.0, 3.846, -0.68], [-3.846, 5.77, 0.68], [-3.846, 9.616, 0.68], [0.0, 1.923, 0.68], [0.0, 5.77, 0.68], [-1.923, 1.923, 2.04], [-1.923, 5.77, 2.04], [-1.923, 9.616, 2.04], [-5.77, 9.616, 2.04], [-1.923, 3.846, 3.4], [-1.923, 7.693, 3.4], [-5.77, 7.693, 3.4], [1.923, 3.846, 3.4], [0.0, 0.0, 4.76], [0.0, 3.846, 4.76], [-3.846, 3.846, 4.76], [-3.846, 7.693, 4.76], [-0.031, 1.953, 6.185], [0.005, 5.698, 6.16], [-3.875, 5.803, 6.058], [-3.808, 9.61, 6.113], [1.987, 1.969, 7.444], [-5.733, 5.872, 7.484], [-2.008, 5.658, 7.417], [1.882, 5.705, 7.626], [-1.481, 7.658, 8.503], [-2.794, 3.852, 8.776], [-5.918, 7.828, 8.899], [2.323, 3.656, 9.083], [-0.336, 4.524, 9.604], [-3.37, 7.385, 9.935], [-1.81, 2.175, 10.459], [-5.555, 5.76, 10.557], [0.736, 2.65, 10.637], [0.208, 0.217, 10.708], [-0.721, 6.883, 10.898], [-4.812, 9.159, 11.172], [-2.73, 4.997, 11.335], [-0.326, 4.375, 12.031], [-3.327, 7.519, 12.533], [2.193, 3.788, 12.988], [-6.349, 6.676, 12.978], [-2.549, 2.832, 13.077], [-4.472, 4.782, 13.098], [0.298, 1.834, 13.104], [-1.781, 5.932, 13.724], [-4.858, 8.996, 14.168], [-0.244, 4.376, 14.879], [-7.199, 7.444, 15.304], [-4.291, 6.514, 15.38], [-1.398, 1.651, 15.391], [-2.361, 8.439, 15.378], [-3.283, 3.575, 15.425], [1.327, 2.798, 15.91], [-1.762, 5.899, 16.552], [-4.87, 8.983, 17.158], [-4.082, 4.379, 17.686], [-1.164, 3.365, 17.725], [-6.0, 6.282, 17.695], [0.76, 5.293, 17.718], [-0.206, 0.477, 17.718], [-3.277, 7.425, 18.222], [1.314, 2.787, 18.872]]}, "structure_relaxed_in_r2scan": {"lattice_angstrom": [[3.846, 3.846, 0.0], [-7.693, 7.693, 0.0], [0.293, -0.182, 34.968]], "species": ["Nb", "Nb", "Os", "Nb", "Nb", "Nb", "Nb", "Os", "Nb", "Nb", "Si", "Si", "Nb", "Nb", "Nb", "Si", "Si", "Si", "Nb", "Nb", "Si", "Si", "Si", "Si", "Si", "Si", "Si", "Si", "Si", "Si", "Si", "Si", "Si", "Si", "Si", "Si", "Si", "Si", "Si", "Si", "Si", "Si", "Si", "Si", "Si", "Si", "Si", "Si", "Si", "Si", "Si", "Si", "Si", "Si", "Si", "Si", "Si", "Si", "Si", "Si", "Si", "Si", "Si", "Si", "Si", "Si", "Si", "Si", "Si", "Si", "Si", "Si", "Si", "Si", "Si", "Si", "Si", "Si", "Si", "Si", "Si", "Nb", "Nb", "Si", "Os", "Nb", "Nb", "Si", "Os", "Nb", "Nb", "Nb", "Nb", "Os", "Nb", "Nb", "Os", "Nb", "Nb", "Nb", "Os", "Nb", "Nb", "Nb", "Os", "Nb", "Nb", "Nb", "Os", "Nb", "Nb", "Nb", "Os"], "cartesian_positions_angstrom": [[-1.919, 6.064, -15.538], [-6.036, 8.139, -14.966], [-3.128, 3.343, -14.97], [-4.142, 10.09, -14.919], [-5.056, 5.278, -14.918], [-1.243, 1.448, -14.901], [-0.385, 4.451, -14.391], [-3.431, 7.536, -13.933], [1.139, 2.854, -13.069], [-2.878, 5.081, -12.812], [3.692, 4.095, -12.76], [-4.783, 8.902, -12.598], [-0.929, 7.047, -12.538], [-2.038, 2.224, -12.472], [-5.8, 6.083, -12.536], [-0.492, 4.434, -11.74], [-3.36, 7.366, -11.412], [-0.131, 2.275, -10.56], [-6.122, 8.055, -10.541], [2.094, 3.945, -10.394], [-3.886, 4.919, -10.367], [-3.759, 9.615, -10.293], [-0.114, 6.16, -10.077], [-1.831, 9.469, -8.94], [-2.067, 5.675, -8.884], [-1.976, 2.097, -8.826], [-5.651, 9.68, -8.692], [-5.744, 7.605, -7.549], [-1.985, 7.615, -7.494], [1.941, 3.951, -7.46], [-1.912, 3.902, -7.388], [0.035, 0.001, -6.145], [0.022, 3.848, -6.097], [-0.045, 7.674, -6.122], [-3.862, 7.695, -6.121], [0.0, 1.923, -4.76], [0.0, 5.77, -4.76], [-3.846, 5.77, -4.76], [-3.846, 9.616, -4.76], [-5.77, 5.77, -3.4], [1.923, 1.923, -3.4], [-1.923, 1.923, -3.4], [-1.923, 5.77, -3.4], [-5.77, 7.693, -2.04], [1.923, 3.846, -2.04], [-1.923, 3.846, -2.04], [-1.923, 7.693, -2.04], [0.0, 7.693, -0.68], [-3.846, 7.693, -0.68], [0.0, 0.0, -0.68], [0.0, 3.846, -0.68], [-3.846, 5.77, 0.68], [-3.846, 9.616, 0.68], [0.0, 1.923, 0.68], [0.0, 5.77, 0.68], [-1.923, 1.923, 2.04], [-1.923, 5.77, 2.04], [-1.923, 9.616, 2.04], [-5.77, 9.616, 2.04], [-1.923, 3.846, 3.4], [-1.923, 7.693, 3.4], [-5.77, 7.693, 3.4], [1.923, 3.846, 3.4], [0.0, 0.0, 4.76], [0.0, 3.846, 4.76], [-3.846, 3.846, 4.76], [-3.846, 7.693, 4.76], [-0.039, 1.953, 6.187], [-0.004, 5.697, 6.152], [-3.897, 5.801, 6.055], [-3.822, 9.611, 6.114], [1.977, 1.982, 7.463], [-5.752, 5.87, 7.488], [-2.023, 5.626, 7.392], [1.868, 5.678, 7.619], [-1.514, 7.635, 8.484], [-2.847, 3.812, 8.754], [-5.936, 7.821, 8.901], [2.389, 3.678, 9.076], [-0.488, 4.512, 9.582], [-3.352, 7.432, 9.946], [-1.8, 2.186, 10.465], [-5.437, 5.779, 10.553], [0.731, 2.737, 10.59], [0.245, 0.276, 10.733], [-0.717, 6.889, 10.873], [-4.782, 9.274, 11.077], [-2.743, 5.055, 11.317], [-0.328, 4.425, 12.027], [-3.285, 7.596, 12.52], [2.222, 3.807, 12.98], [-6.307, 6.724, 12.935], [-2.516, 2.858, 13.029], [-4.437, 4.838, 13.116], [0.324, 1.858, 13.059], [-1.757, 5.977, 13.734], [-4.803, 9.034, 14.152], [-0.191, 4.399, 14.828], [-7.144, 7.454, 15.299], [-4.257, 6.54, 15.382], [-1.344, 1.662, 15.361], [-2.305, 8.462, 15.382], [-3.25, 3.591, 15.394], [1.36, 2.804, 15.916], [-1.724, 5.917, 16.547], [-4.818, 8.987, 17.156], [-4.018, 4.377, 17.698], [-1.113, 3.376, 17.696], [-5.956, 6.29, 17.71], [0.813, 5.307, 17.681], [-0.171, 0.474, 17.719], [-3.21, 7.436, 18.254], [1.359, 2.791, 18.868]]}}, {"contact_face": "(100)", "contact_strains_percent": [5.7, 5.7], "area_angstrom2": 59.2, "formula": "Nb42Os12Si62", "electron_barrier_eV": 0.2, "hole_barrier_eV": 0.92, "interface_energy_J_per_m2": 0.32, "rough_electron_barriers_at_the_semiconductors_upper_and_lower_faces_from_the_field_in_its_middle_eV": [0.44, -0.04], "depth_of_the_deepest_atom_whose_bonding_differs_from_the_bulks_angstrom": 5.4, "k_mesh": [4, 4, 1], "largest_force_eV_per_angstrom": 0.064, "relaxation_settled": true, "thickest_mixed_layer_angstrom": 2.1, "contact_atoms": 54, "contact_atoms_over_3.6_angstrom_from_the_semiconductors": 34, "structure_from_the_learned_potential": {"lattice_angstrom": [[7.693, 0.0, 0.0], [0.0, 7.693, 0.0], [-1.821, -1.282, 36.52]], "species": ["Nb", "Nb", "Os", "Os", "Nb", "Nb", "Nb", "Nb", "Nb", "Nb", "Si", "Si", "Si", "Si", "Si", "Si", "Si", "Si", "Nb", "Nb", "Si", "Si", "Si", "Si", "Si", "Si", "Si", "Si", "Si", "Si", "Si", "Si", "Si", "Si", "Si", "Si", "Si", "Si", "Si", "Si", "Si", "Si", "Si", "Si", "Si", "Si", "Si", "Si", "Si", "Si", "Si", "Si", "Si", "Si", "Si", "Si", "Si", "Si", "Si", "Si", "Si", "Si", "Si", "Si", "Si", "Si", "Si", "Si", "Si", "Si", "Nb", "Nb", "Si", "Si", "Si", "Si", "Nb", "Nb", "Nb", "Nb", "Nb", "Nb", "Os", "Os", "Nb", "Nb", "Os", "Os", "Nb", "Nb", "Nb", "Nb", "Nb", "Nb", "Os", "Os", "Nb", "Nb", "Nb", "Nb", "Nb", "Nb", "Os", "Os", "Nb", "Nb", "Nb", "Nb", "Nb", "Nb", "Os", "Os", "Nb", "Nb", "Nb", "Nb"], "cartesian_positions_angstrom": [[4.185, 0.202, -12.737], [0.339, 4.048, -12.737], [6.12, 2.067, -11.686], [2.274, 5.914, -11.686], [5.175, 4.961, -11.663], [1.328, 1.114, -11.663], [3.168, 3.068, -11.65], [7.015, 6.915, -11.65], [7.871, 4.125, -10.114], [4.025, 0.279, -10.115], [5.125, 2.969, -9.739], [1.278, 6.815, -9.738], [7.265, 1.31, -9.695], [3.419, 5.156, -9.695], [5.833, 5.89, -9.297], [1.987, 2.044, -9.297], [2.158, 4.117, -7.966], [6.004, 0.27, -7.966], [7.792, 5.728, -7.618], [3.946, 1.881, -7.618], [5.812, 3.875, -7.538], [1.966, 7.722, -7.538], [3.838, 3.921, -6.153], [3.898, -0.069, -6.11], [0.051, 3.777, -6.11], [-0.009, 0.074, -6.153], [3.846, 5.77, -4.76], [3.846, 1.923, -4.76], [0.0, 5.77, -4.76], [0.0, 1.923, -4.76], [5.77, 1.923, -3.4], [5.77, 5.77, -3.4], [1.923, 1.923, -3.4], [1.923, 5.77, -3.4], [5.77, 3.846, -2.04], [5.77, 7.693, -2.04], [1.923, 3.846, -2.04], [1.923, 7.693, -2.04], [0.0, 0.0, -0.68], [0.0, 3.846, -0.68], [3.846, 0.0, -0.68], [3.846, 3.846, -0.68], [0.0, 1.923, 0.68], [0.0, 5.77, 0.68], [3.846, 1.923, 0.68], [3.846, 5.77, 0.68], [1.923, 5.77, 2.04], [1.923, 1.923, 2.04], [5.77, 5.77, 2.04], [5.77, 1.923, 2.04], [1.923, 7.693, 3.4], [1.923, 3.846, 3.4], [5.77, 7.693, 3.4], [5.77, 3.846, 3.4], [3.846, 3.846, 4.76], [3.846, 0.0, 4.76], [0.0, 3.846, 4.76], [0.0, 0.0, 4.76], [3.883, 5.768, 6.092], [3.805, 1.925, 6.155], [7.651, 5.771, 6.155], [7.729, 1.921, 6.093], [5.803, 1.948, 7.388], [1.957, 5.794, 7.387], [5.726, 5.752, 7.559], [1.88, 1.906, 7.559], [5.84, 0.126, 8.821], [1.994, 3.973, 8.82], [2.051, 7.584, 8.884], [5.897, 3.737, 8.884], [1.498, 1.89, 10.358], [5.344, 5.736, 10.358], [0.234, 4.446, 10.358], [4.08, 0.6, 10.358], [3.463, 3.769, 10.729], [7.309, 7.615, 10.729], [2.29, 6.489, 11.253], [6.137, 2.642, 11.253], [7.208, 5.653, 12.618], [3.362, 1.806, 12.618], [1.395, 3.735, 12.68], [5.241, 7.581, 12.68], [4.322, 4.709, 12.728], [0.476, 0.863, 12.728], [2.381, 6.623, 13.806], [6.227, 2.776, 13.806], [0.462, 4.691, 15.094], [4.308, 0.844, 15.094], [5.269, 5.639, 15.084], [1.422, 1.793, 15.084], [3.357, 3.729, 15.116], [7.203, 7.576, 15.116], [2.377, 6.603, 16.308], [6.223, 2.756, 16.308], [4.303, 4.678, 17.56], [0.456, 0.832, 17.56], [1.406, 3.722, 17.551], [5.252, 7.568, 17.551], [3.348, 1.783, 17.55], [7.195, 5.63, 17.55], [2.378, 6.6, 18.784], [6.224, 2.754, 18.784], [0.45, 4.673, 19.991], [4.296, 0.826, 19.991], [5.251, 5.628, 20.0], [1.405, 1.781, 20.0], [3.347, 3.719, 20.006], [7.194, 7.565, 20.006], [2.375, 6.588, 21.268], [6.222, 2.741, 21.268], [4.301, 4.675, 22.464], [0.455, 0.828, 22.464], [1.405, 3.718, 22.447], [5.251, 7.564, 22.447], [3.332, 1.776, 22.444], [7.178, 5.622, 22.444]]}, "structure_relaxed_in_r2scan": {"lattice_angstrom": [[7.693, 0.0, 0.0], [0.0, 7.693, 0.0], [-1.87, -1.21, 36.589]], "species": ["Nb", "Nb", "Os", "Os", "Nb", "Nb", "Nb", "Nb", "Nb", "Nb", "Si", "Si", "Si", "Si", "Si", "Si", "Si", "Si", "Nb", "Nb", "Si", "Si", "Si", "Si", "Si", "Si", "Si", "Si", "Si", "Si", "Si", "Si", "Si", "Si", "Si", "Si", "Si", "Si", "Si", "Si", "Si", "Si", "Si", "Si", "Si", "Si", "Si", "Si", "Si", "Si", "Si", "Si", "Si", "Si", "Si", "Si", "Si", "Si", "Si", "Si", "Si", "Si", "Si", "Si", "Si", "Si", "Si", "Si", "Si", "Si", "Nb", "Nb", "Si", "Si", "Si", "Si", "Nb", "Nb", "Nb", "Nb", "Nb", "Nb", "Os", "Os", "Nb", "Nb", "Os", "Os", "Nb", "Nb", "Nb", "Nb", "Nb", "Nb", "Os", "Os", "Nb", "Nb", "Nb", "Nb", "Nb", "Nb", "Os", "Os", "Nb", "Nb", "Nb", "Nb", "Nb", "Nb", "Os", "Os", "Nb", "Nb", "Nb", "Nb"], "cartesian_positions_angstrom": [[4.196, 0.144, -12.707], [0.349, 3.99, -12.707], [6.137, 1.992, -11.685], [2.291, 5.838, -11.685], [5.167, 4.886, -11.626], [1.32, 1.039, -11.626], [3.185, 3.017, -11.594], [7.032, 6.864, -11.594], [7.878, 4.05, -10.084], [4.031, 0.203, -10.084], [5.217, 2.937, -9.718], [1.37, 6.784, -9.717], [7.269, 1.288, -9.656], [3.423, 5.134, -9.656], [5.768, 5.839, -9.248], [1.921, 1.992, -9.248], [2.152, 4.11, -7.944], [5.998, 0.264, -7.944], [7.785, 5.714, -7.637], [3.938, 1.868, -7.637], [5.817, 3.882, -7.553], [1.97, 7.728, -7.553], [3.822, 3.911, -6.142], [3.886, -0.052, -6.092], [0.04, 3.794, -6.092], [-0.024, 0.065, -6.142], [3.846, 5.77, -4.76], [3.846, 1.923, -4.76], [0.0, 5.77, -4.76], [0.0, 1.923, -4.76], [5.77, 1.923, -3.4], [5.77, 5.77, -3.4], [1.923, 1.923, -3.4], [1.923, 5.77, -3.4], [5.77, 3.846, -2.04], [5.77, 7.693, -2.04], [1.923, 3.846, -2.04], [1.923, 7.693, -2.04], [0.0, 0.0, -0.68], [0.0, 3.846, -0.68], [3.846, 0.0, -0.68], [3.846, 3.846, -0.68], [0.0, 1.923, 0.68], [0.0, 5.77, 0.68], [3.846, 1.923, 0.68], [3.846, 5.77, 0.68], [1.923, 5.77, 2.04], [1.923, 1.923, 2.04], [5.77, 5.77, 2.04], [5.77, 1.923, 2.04], [1.923, 7.693, 3.4], [1.923, 3.846, 3.4], [5.77, 7.693, 3.4], [5.77, 3.846, 3.4], [3.846, 3.846, 4.76], [3.846, 0.0, 4.76], [0.0, 3.846, 4.76], [0.0, 0.0, 4.76], [3.917, 5.768, 6.093], [3.806, 1.921, 6.15], [7.652, 5.767, 6.15], [7.763, 1.922, 6.093], [5.82, 1.934, 7.363], [1.973, 5.781, 7.363], [5.748, 5.739, 7.579], [1.901, 1.893, 7.579], [5.845, 0.16, 8.863], [1.999, 4.006, 8.863], [2.031, 7.532, 8.901], [5.878, 3.685, 8.901], [1.548, 1.897, 10.331], [5.395, 5.743, 10.331], [0.242, 4.44, 10.409], [4.089, 0.593, 10.409], [3.471, 3.808, 10.714], [7.318, 7.654, 10.714], [2.278, 6.536, 11.27], [6.125, 2.689, 11.27], [7.14, 5.658, 12.63], [3.293, 1.812, 12.63], [1.359, 3.695, 12.722], [5.206, 7.541, 12.722], [4.295, 4.701, 12.756], [0.448, 0.855, 12.756], [2.343, 6.604, 13.826], [6.189, 2.758, 13.826], [0.452, 4.696, 15.127], [4.298, 0.849, 15.127], [5.262, 5.636, 15.142], [1.416, 1.789, 15.142], [3.351, 3.727, 15.151], [7.198, 7.573, 15.151], [2.386, 6.615, 16.351], [6.232, 2.768, 16.351], [4.295, 4.689, 17.607], [0.449, 0.842, 17.607], [1.406, 3.732, 17.604], [5.253, 7.579, 17.604], [3.34, 1.797, 17.614], [7.186, 5.643, 17.614], [2.367, 6.609, 18.851], [6.214, 2.762, 18.851], [0.434, 4.682, 20.066], [4.28, 0.836, 20.066], [5.236, 5.632, 20.071], [1.389, 1.786, 20.071], [3.328, 3.717, 20.08], [7.174, 7.564, 20.08], [2.359, 6.583, 21.369], [6.206, 2.737, 21.369], [4.294, 4.683, 22.569], [0.448, 0.836, 22.569], [1.38, 3.727, 22.522], [5.227, 7.574, 22.522], [3.3, 1.781, 22.538], [7.147, 5.627, 22.538]]}}], "notes_on_the_results": {"notes": ["at electron barriers under 0.11 eV the Fermi level is inside r²SCAN's own conduction band, whose electrons may hold the barrier up", "in all of its cells the two crystals have mixed, so the interface isn't abrupt: the barrier there is that of the mixed layer found, and not of the contact's own crystal and face, and the interface energy includes the heat of that reaction, as far as this thin cell and short search let it go", "the search could add or remove atoms at the chemical potentials given, as if from a reservoir, and the interface energy includes what that gained; had the two crystals been their only source, with pure elements left over, the same cells would give 0.49 J/m², or less if those elements reacted in turn"]}, "run_times": ["structure search with the learned potential PET-MAD, 2 runs (113 to 116 atoms): 733 to 767 s each on 16 vCPUs (AMD EPYC).", "r²SCAN relaxation in our DFT code, 2 runs (113 to 116 atoms): 115 to 313 s each on 16 vCPUs (Intel Xeon).", "r²SCAN single point in our DFT code (113 atoms): 623 s on 16 vCPUs (Intel Xeon).", "r²SCAN single point in our DFT code (116 atoms): 167 s on 16 vCPUs (Intel Xeon)."]}